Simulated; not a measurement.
{"material": "amorphous Al₅₂Hf₃₂Si₁₆ oxynitride with 10% N", "nominal_atomic_percent": {"Al": 19.57, "Hf": 12.04, "N": 6.24, "O": 56.13, "Si": 6.02}, "how_its_cells_were_made": "The learned potential PET-MAD-S 1.6 cooled 6 melts of about 100 atoms (starting temperature 4000 to 4400 K) at 87 to 98 K/ps, with its pressure corrected to DFT's, to 45% of their starting temperature, and then to 300 K in a few ps. VASP, in r²SCAN+rVV10 without spin, then relaxed each glass's atoms and volume at 0 K. Springs kept the hot anions from pairing. So fast a quench leaves more disorder than a real glass has, and the composition may really crystallise or unmix.", "cell": "Number 6 of 6. One cell's values scatter about the glass's.", "atoms_in_the_cell": {"Al": 18, "Hf": 12, "N": 6, "O": 54, "Si": 6}, "structure": {"method": "A learned potential's quench, last relaxed in r²SCAN+rVV10 by our DFT code.", "cubic_cell_side_angstrom": 10.273, "positions_angstrom": {"Al": [[8.21, 0.36, 8.99], [7.9, 8.39, 3.7], [5.36, 2.24, 2.6], [5.63, 1.88, 10.01], [7.76, 1.04, 1.97], [6.7, 7.16, 1.25], [5.24, 5.43, 8.13], [9.18, 9.06, 0.94], [0.89, 0.13, 9.89], [9.25, 5.89, 0.45], [6.43, 2.36, 7.18], [9.12, 1.07, 6.25], [3.35, 3.69, 8.57], [6.38, 0.63, 5.08], [0.12, 0.39, 3.06], [2.68, 5.86, 9.79], [7.19, 4.2, 0.98], [3.07, 0.06, 4.23]], "Hf": [[3.5, 0.72, 7.5], [8.17, 5.31, 7.91], [4.29, 4.85, 1.56], [1.53, 2.67, 5.33], [0.53, 7.65, 8.13], [7.35, 8.36, 6.99], [6.55, 5.15, 4.06], [4.7, 9.37, 1.93], [9.66, 6.05, 5.03], [0.54, 2.8, 8.62], [1.9, 7.92, 2.17], [2.48, 2.12, 1.8]], "N": [[6.68, 2.44, 1.17], [1.56, 9.32, 3.77], [6.2, 5.53, 1.95], [4.38, 4.95, 9.69], [0.03, 4.27, 3.77], [3.94, 0.87, 2.78]], "O": [[0.01, 2.34, 6.57], [9.97, 0.32, 4.91], [3.81, 7.79, 3.11], [5.29, 0.14, 0.17], [8.91, 7.16, 6.95], [0.98, 5.89, 6.53], [2.98, 6.34, 1.21], [8.09, 0.11, 0.5], [7.68, 3.59, 3.54], [8.06, 6.56, 3.74], [8.77, 9.67, 2.74], [2.23, 7.2, 8.86], [8.6, 10.03, 7.29], [0.48, 6.11, 1.48], [7.58, 1.78, 5.87], [8.18, 5.0, 5.81], [3.15, 7.04, 5.64], [9.6, 8.09, 4.63], [5.57, 6.76, 4.87], [5.25, 1.34, 6.27], [9.3, 1.86, 2.53], [5.43, 7.92, 0.21], [8.45, 7.43, 1.0], [2.32, 2.7, 7.43], [5.01, 3.8, 3.43], [1.41, 6.44, 3.71], [9.77, 6.16, 9.07], [6.9, 1.58, 8.7], [6.47, 8.42, 2.53], [1.48, 1.8, 0.18], [10.09, 8.88, 9.59], [2.56, 4.33, 5.14], [4.38, 9.31, 4.99], [1.83, 4.31, 9.38], [2.08, 0.06, 8.62], [1.38, 1.74, 3.45], [4.38, 2.19, 8.74], [0.99, 8.83, 6.54], [0.53, 9.84, 1.4], [4.71, 9.37, 8.05], [6.3, 4.09, 7.55], [7.09, 9.08, 8.89], [2.26, 4.12, 2.25], [7.12, 9.24, 5.16], [9.14, 3.7, 8.43], [9.82, 1.14, 9.12], [2.99, 9.07, 1.04], [2.62, 0.99, 5.64], [3.64, 5.1, 7.29], [6.38, 6.71, 7.72], [6.51, 0.98, 3.34], [8.97, 4.26, 1.4], [7.54, 5.34, 9.94], [4.22, 2.81, 1.08]], "Si": [[2.56, 5.61, 6.12], [5.54, 9.14, 9.4], [4.27, 7.71, 4.7], [9.12, 3.47, 2.87], [1.09, 5.17, 2.75], [0.51, 9.12, 5.07]]}}, "density": {"method": "The volume that VASP's r²SCAN+rVV10 gave after the learned potential's quench.", "known_error": "It was 4% from the measured density (root mean square) in 45 oxide glasses and dense films.", "g_per_cm3": 5.74}, "thermal_conductivity": {"method": "Calculated by the harmonic theory of Allen and Feldman, in r²SCAN+rVV10 without spin, by our plane-wave PAW DFT code. That relaxed the cell's atoms again at its volume, to 0.003 eV/Å, and found its force constants by perturbation theory, at 500 eV and Γ. They were interpolated to 4×4×4 wavevectors, with the long-ranged forces of the Born charges. A mode's diffusivity sums its couplings to the others by the heat flux, and we gave that sum's delta function a Gaussian's standard deviation of 1.5 meV, which is four spacings of the lower half of the modes. The modes have Bose–Einstein statistics, and the structure is frozen at every temperature. Anharmonicity, the long free paths of sound waves, any electrons' heat and a film's interfaces are left out.", "known_error": "It usually reads low, and it failed its check on films. For about 55 bulk oxide glasses at room temperature, it gave a median 0.8 of the measured value, and 0.65 to 1.1 for eight in ten. About a quarter of those were measured as diffusivities, which we multiplied by our own heat capacities. For 19 oxide and nitride films the median was 0.8 too, but that range was 0.5 to 1.6, and it predicted the changes between one laboratory's films no better than assuming none. In–Zn and In–Ga–Zn oxides read 0.45 to 0.75, and no oxide of Hf or Zr could be checked. Other temperatures are nearly unchecked, and the cold values can be much lower still, as Si₃N₄'s was at 100 K.", "at_300_k_w_per_m_k": 0.893, "along_x_y_and_z_at_300_k_w_per_m_k": [0.913, 0.903, 0.863], "by_temperature_w_per_m_k": {"100 K": 0.37, "150 K": 0.552, "200 K": 0.698, "250 K": 0.809, "300 K": 0.893, "400 K": 1.0, "500 K": 1.07, "600 K": 1.11}}, "dielectric_response": {"method": "Perturbation theory in r²SCAN+rVV10 by our DFT code, on a shifted 2×2×2 mesh, with the ions' part from the harmonic modes at Γ. One soft mode can dominate that part in a cell.", "known_error": "These weren't themselves checked against measurements. In 356 oxide cells both constants were a median 2% above those of a method in VASP, whose static constant erred by about 25% against measured oxides. That one was 1.6 to 1.8 times too high for five of nine films with much La or Zr, and only 0.4 to 0.6 of the four highest measured constants, those of Nb₂O₅, SrTa₂O₆, LaLuO₃ and a bismuth borate.", "electronic_dielectric_constant": 3.56, "static_dielectric_constant": 12.5, "mean_born_charges_e": {"Al": 2.91, "Hf": 4.64, "N": -2.41, "O": -2.11, "Si": 3.39}}, "run_times": ["r²SCAN+rVV10 relaxation, perturbation theory with a field and Allen–Feldman sums in our DFT code (96 atoms): 477 s on 16 vCPUs (AMD EPYC)."]}